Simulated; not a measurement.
{"molecule": "Cr(C2H4)(CO)4", "what": "How tetracarbonyl(ethylene)chromium ionises, takes up an electron and breaks into ions, in the gas", "formula": "C6H4CrO4", "ligands": {"C2H4": "ethylene", "CO": "carbonyl"}, "about": "Each species is calculated as one molecule in vacuum, in its lowest form found. Molecules are chosen to fill series, and some have never been made.", "series": ["The ions of M(C2H4)(CO)4, in the gas", "The ions of Cr(CO)4L (L neutral), in the gas", "Ions by the loss of C2H4 from M(C2H4)(CO)4, in the gas", "Ions by the loss of L from Cr(CO)4L (L neutral), in the gas", "Ions by the loss of CO from M(C2H4)(CO)4, in the gas", "Ions by the loss of CO from Cr(CO)4L (L neutral), in the gas"], "method": {"program": "PySCF 2.15.1, with density fitting. Our own code converges most of its orbitals, by direct minimisation, moves the atoms, and does some of its sums in a faster order.", "structures": "Relaxed in ωB97X-D3(BJ) and def2-TZVP (def2-SVP on C and H past 12 atoms), with core potentials beyond Kr, and with diffuse s and p functions for an anion. Differences of its forces gave the harmonic vibrations. Hirshfeld's charges and spins rest on spherical, spin-restricted Hartree–Fock atoms in their ground configurations, with fractional fillings.", "search": "A neutral's shapes, conformers and spins were searched with the learned potential OrbMol-v2, and then with DFT. Each ion was relaxed in its likely spins, first in def2-SVP, from the neutral's structure, from forms that the potential proposed and, with up to 8 atoms, from stretched and bent ones. It's the lowest form that any start reached, even if its bonds changed. Other isomers weren't searched for, and may lie lower.", "energies": "Differences of single points on those structures, with all electrons and scalar relativity (X2C), in x2c-TZVPPall with diffuse s, p and d functions (on H, x2c-TZVPall with a diffuse s). Each electronic state is the lowest found in ωB97X-D3(BJ), and the other methods start from it. Open shells are unrestricted, and so is a singlet where that was found to lower it. The main method is ωB97M-V, whose VV10 term is added after convergence, and B2GP-PLYP is a double hybrid. Each species has the spin that is lowest in ωB97M-V, unless all three other functionals put another lower. PBE0, and r²SCAN more so, tend to spread a hole or an extra electron too widely, which makes such ions too stable. An anion counts only if it holds its electron, in ωB97M-V and at its own structure, since the energy of one that doesn't depends on the basis.", "shared_terms": "Every method's value includes the same spin–orbit shift, from two-component X2C with Boettger's screening, in a split-valence basis, with 30% exact and 70% non-collinear Slater exchange, whose spin part is scaled where a transition metal's spin would otherwise change. In tests that scaling itself lowered a state by up to 0.14 eV (2% of an ionisation energy), and which states had it isn't recorded. The shift can also miss much of a degenerate level's lowering, which matters most in small radicals of heavy metals. Adiabatic values and thresholds are for 0 K, with the same unscaled zero-point energies. Vertical ones have none. An affinity is positive where the anion lies below the neutral.", "neutrals_whose_search_was_refined_in_PBE0-D3(BJ)_in_dft": ["Cr(C2H4)(CO)4", "Cr(CO)4", "C2H4", "CO"]}, "checks_against_measurements": ["On 24 measured vertical ionisation energies of transition metals' compounds (d⁰ and d¹⁰ halides and oxides, metallocenes and two carbonyls), ωB97M-V is off by a mean of 0.22 eV (2.3%), which passes the limit of 5% that was set beforehand, as do its trends. It had no case like this one, so this counts as unchecked.", "On 23 measured adiabatic ionisation energies of transition metals' compounds (small oxides, carbonyls, Cp compounds and three monofluorides), ωB97M-V is off by a mean of 0.22 eV (2.9%), which passes the limit of 5% that was set beforehand, as do its trends. It had no case like this one, so this counts as unchecked.", "On 36 measured adiabatic electron affinities of transition metals' compounds (mostly oxides and carbonyls, with only two halides), ωB97M-V is off by a mean of 0.20 eV (9.8%), which passes the limit of 12% that was set beforehand, as do its trends. It had no case like this one, so this counts as unchecked.", "On 14 measured vertical detachment energies (two thirds of them of metal halides' closed-shell anions), ωB97M-V is off by a mean of 0.13 eV (2.7%), but that is too few to judge. It gave no value for 1 more. Its mean signed error is -2.0%, and its largest is 0.22 eV. Its differences between related molecules are 17% off, and 5 of the 5 that are clearly not zero have the right sign. The other methods' mean errors are PBE0-D3(BJ) 11.1% on 14, r²SCAN-D4 15.0% on 14, B2GP-PLYP-D3(BJ) 5.4% on 14, CCSD(T) 1.2% on 14.", "On 16 measured thresholds of dissociative ionisation (of halomethanes, three hydrides and three carbonyls), ωB97M-V is off by a mean of 0.25 eV (2.1%), which passes the limit of 3% that was set beforehand, as do its trends. It had no case like this one, so this counts as unchecked.", "Vertical affinities and the other thresholds have no check of their own."], "check_of_the_search": "120 of these molecules, of up to 25 atoms, were drawn at random and calculated again from other starts, with twice the search. Of 63 main-group ones, 59 kept their ionisation energies and adiabatic affinity within 0.05 eV (about 0.5% of an ionisation energy), and in 1 a value changed by over 0.2 eV or only one search found the ion. Of 57 with a transition metal, 54 kept their ionisation energies and adiabatic affinity within 0.05 eV (about 0.5% of an ionisation energy), and in none a value changed by over 0.2 eV or only one search found the ion.", "check_in_a_second_code": "Psi4 1.11 repeated ωB97M-V's single points for 56 small molecules drawn at random, from its own first guess and with no search for the electronic state. Of 99 adiabatic ionisation energies and affinities, 88 agree within 0.02 eV (about 0.2% of an ionisation energy, or 1% of an affinity), and 9 differ by over 0.1 eV. In 8 of those Psi4's total energies are the higher, as they would be if it stopped in a higher state. The median difference is 0.3 meV. ", "doubts": ["Some of these results are doubtful; see the notes after them."], "ionisation": {"vertical_ionisation_energy": {"eV": {"ωB97M-V": 7.61, "PBE0-D3(BJ)": 7.83, "r²SCAN-D4": 8.03, "B2GP-PLYP-D3(BJ)": 8.62}, "agreement": "They agree on its sign, and span 1.01 eV (13% of ωB97M-V's).", "of_which_eV": {"spin–orbit": 0.0}}, "adiabatic_ionisation_energy": {"eV": {"ωB97M-V": 6.96, "PBE0-D3(BJ)": 7.47, "r²SCAN-D4": 8.07, "B2GP-PLYP-D3(BJ)": 8.85}, "agreement": "They agree on its sign, and span 1.89 eV (27% of ωB97M-V's).", "of_which_eV": {"zero-point": -0.1, "spin–orbit": 0.0}}, "the_ion's_relaxation_from_the_neutral's_structure_in_ωB97M-V_eV": -0.55, "the_orbital_that_is_emptied_in_ωB97M-V": {"percent_on": {"Cr 3d": 69, "O 2p": 15, "C 2p": 12}, "rms_radius_Å": 1.5, "without_that_electron_it_is_a": "doublet"}}, "attachment": {"vertical_electron_affinity": {"eV": {"ωB97M-V": 1.05, "PBE0-D3(BJ)": 1.31, "r²SCAN-D4": 1.42, "B2GP-PLYP-D3(BJ)": 0.78}, "agreement": "They agree on its sign, and span 0.64 eV (61% of ωB97M-V's).", "of_which_eV": {"spin–orbit": 0.0}}, "adiabatic_electron_affinity": {"eV": {"ωB97M-V": 1.4, "PBE0-D3(BJ)": 1.64, "r²SCAN-D4": 1.83, "B2GP-PLYP-D3(BJ)": 1.19}, "agreement": "They agree on its sign, and span 0.64 eV (46% of ωB97M-V's).", "of_which_eV": {"zero-point": 0.05, "spin–orbit": 0.0}}, "anion's_vertical_detachment_energy": {"eV": {"ωB97M-V": 2.1, "PBE0-D3(BJ)": 2.33, "r²SCAN-D4": 2.43, "B2GP-PLYP-D3(BJ)": 1.83}, "agreement": "They agree on its sign, and span 0.60 eV (29% of ωB97M-V's).", "of_which_eV": {"spin–orbit": 0.0}}, "the_ion's_relaxation_from_the_neutral's_structure_in_ωB97M-V_eV": -0.3, "the_extra_electron's_orbital_in_the_relaxed_anion_in_ωB97M-V": {"percent_on": {"C 2p": 45, "Cr 3d": 34, "O 2p": 14}, "rms_radius_Å": 2.0, "without_that_electron_it_is_a": "singlet"}}, "breaking": {"a_threshold_is": "The least energy that an electron has to bring, for two parts at rest in their lowest forms. An ion can appear later than that, since no barrier or rate of breaking is calculated, and attachment happens only at the molecule's resonances, which aren't calculated either. A negative threshold means that the step gives out energy. To break a bond into neutrals or an ion pair, an electron usually has to excite the molecule first, which can take several eV more than the energy given. Only the breaks that are listed were calculated, and another, such as one within a ligand or the loss of H2 or HX, may need less.", "breaks": [{"parts": [{"species": "Cr(CO)4", "name": "tetracarbonylchromium", "spins": {"Cr(CO)4": "singlet", "Cr(CO)4⁺": "sextet", "Cr(CO)4⁻": "doublet"}, "in_ωB97M-V_eV": {"adiabatic ionisation energy": 6.25, "adiabatic electron affinity": 1.51}}, {"species": "C2H4", "name": "ethylene", "spins": {"C2H4": "singlet", "C2H4⁺": "doublet"}, "in_ωB97M-V_eV": {"adiabatic ionisation energy": 10.23}, "notes": ["No form of C2H4⁻ was found that holds its electron and lies less than 1 eV above C2H4, in ωB97X-D3(BJ) and without zero-point energy."]}], "thresholds": [{"bond dissociation energy at 0 K": "Cr(C2H4)(CO)4 → Cr(CO)4 + C2H4", "eV": {"ωB97M-V": 1.33, "PBE0-D3(BJ)": 1.48, "r²SCAN-D4": 1.51, "B2GP-PLYP-D3(BJ)": 1.58}, "agreement": "They agree on its sign, and span 0.25 eV (19% of ωB97M-V's).", "of_which_eV": {"zero-point": -0.1, "spin–orbit": 0.0}}, {"dissociative ionisation": "e⁻ + Cr(C2H4)(CO)4 → Cr(CO)4⁺ + C2H4 + 2 e⁻", "eV": {"ωB97M-V": 7.58, "PBE0-D3(BJ)": 8.37, "r²SCAN-D4": 9.2, "B2GP-PLYP-D3(BJ)": 9.48}, "agreement": "They agree on its sign, and span 1.90 eV (25% of ωB97M-V's).", "of_which_eV": {"zero-point": -0.25, "spin–orbit": 0.0}, "dissociation_energy_of_Cr(C2H4)(CO)4⁺_into_these_in_ωB97M-V_eV": 0.62}, {"dissociative ionisation": "e⁻ + Cr(C2H4)(CO)4 → Cr(CO)4 + C2H4⁺ + 2 e⁻", "eV": {"ωB97M-V": 11.56, "PBE0-D3(BJ)": 11.69, "r²SCAN-D4": 11.68, "B2GP-PLYP-D3(BJ)": 11.86}, "agreement": "They agree on its sign, and span 0.30 eV (3% of ωB97M-V's).", "of_which_eV": {"zero-point": -0.16, "spin–orbit": 0.0}, "dissociation_energy_of_Cr(C2H4)(CO)4⁺_into_these_in_ωB97M-V_eV": 4.6}, {"dissociative attachment": "e⁻ + Cr(C2H4)(CO)4 → Cr(CO)4⁻ + C2H4", "eV": {"ωB97M-V": -0.18, "PBE0-D3(BJ)": -0.33, "r²SCAN-D4": -0.51, "B2GP-PLYP-D3(BJ)": -0.15}, "agreement": "They agree on its sign, and span 0.36 eV (200% of ωB97M-V's).", "of_which_eV": {"zero-point": -0.13, "spin–orbit": 0.0}, "dissociation_energy_of_Cr(C2H4)(CO)4⁻_into_these_in_ωB97M-V_eV": 1.22}, {"ion pair": "e⁻ + Cr(C2H4)(CO)4 → Cr(CO)4⁻ + C2H4⁺ + e⁻", "eV": {"ωB97M-V": 10.05, "PBE0-D3(BJ)": 9.88, "r²SCAN-D4": 9.66, "B2GP-PLYP-D3(BJ)": 10.12}, "agreement": "They agree on its sign, and span 0.46 eV (5% of ωB97M-V's).", "of_which_eV": {"zero-point": -0.2, "spin–orbit": 0.0}}]}, {"parts": [{"species": "Cr(C2H4)(CO)3", "name": "tricarbonyl(ethylene)chromium", "spins": {"Cr(C2H4)(CO)3": "singlet", "Cr(C2H4)(CO)3⁺": "sextet", "Cr(C2H4)(CO)3⁻": "doublet"}, "in_ωB97M-V_eV": {"adiabatic ionisation energy": 5.89, "adiabatic electron affinity": 1.49}}, {"species": "CO", "name": "carbon monoxide", "spins": {"CO": "singlet", "CO⁺": "doublet"}, "in_ωB97M-V_eV": {"adiabatic ionisation energy": 14.21}, "notes": ["No form of CO⁻ was found that holds its electron and lies less than 1 eV above CO, in ωB97X-D3(BJ) and without zero-point energy."]}], "thresholds": [{"bond dissociation energy at 0 K": "Cr(C2H4)(CO)4 → Cr(C2H4)(CO)3 + CO", "eV": {"ωB97M-V": 1.5, "PBE0-D3(BJ)": 1.81, "r²SCAN-D4": 1.89, "B2GP-PLYP-D3(BJ)": 1.92}, "agreement": "They agree on its sign, and span 0.42 eV (28% of ωB97M-V's).", "of_which_eV": {"zero-point": -0.14, "spin–orbit": 0.0}}, {"dissociative ionisation": "e⁻ + Cr(C2H4)(CO)4 → Cr(C2H4)(CO)3⁺ + CO + 2 e⁻", "eV": {"ωB97M-V": 7.39, "PBE0-D3(BJ)": 8.23, "r²SCAN-D4": 9.1, "B2GP-PLYP-D3(BJ)": 9.35}, "agreement": "They agree on its sign, and span 1.96 eV (27% of ωB97M-V's).", "of_which_eV": {"zero-point": -0.25, "spin–orbit": 0.0}, "dissociation_energy_of_Cr(C2H4)(CO)4⁺_into_these_in_ωB97M-V_eV": 0.43}, {"dissociative ionisation": "e⁻ + Cr(C2H4)(CO)4 → Cr(C2H4)(CO)3 + CO⁺ + 2 e⁻", "eV": {"ωB97M-V": 15.72, "PBE0-D3(BJ)": 15.79, "r²SCAN-D4": 15.72, "B2GP-PLYP-D3(BJ)": 15.94}, "agreement": "They agree on its sign, and span 0.22 eV (1% of ωB97M-V's).", "of_which_eV": {"zero-point": -0.13, "spin–orbit": 0.0}, "dissociation_energy_of_Cr(C2H4)(CO)4⁺_into_these_in_ωB97M-V_eV": 8.76}, {"dissociative attachment": "e⁻ + Cr(C2H4)(CO)4 → Cr(C2H4)(CO)3⁻ + CO", "eV": {"ωB97M-V": 0.01, "PBE0-D3(BJ)": 0.05, "r²SCAN-D4": -0.04, "B2GP-PLYP-D3(BJ)": 1.17}, "agreement": "They leave its sign open, as one is within 0.05 eV of zero, and span 1.21 eV.", "of_which_eV": {"zero-point": -0.21, "spin–orbit": 0.0}, "dissociation_energy_of_Cr(C2H4)(CO)4⁻_into_these_in_ωB97M-V_eV": 1.42}, {"ion pair": "e⁻ + Cr(C2H4)(CO)4 → Cr(C2H4)(CO)3⁻ + CO⁺ + e⁻", "eV": {"ωB97M-V": 14.23, "PBE0-D3(BJ)": 14.03, "r²SCAN-D4": 13.79, "B2GP-PLYP-D3(BJ)": 15.2}, "agreement": "They agree on its sign, and span 1.41 eV (10% of ωB97M-V's).", "of_which_eV": {"zero-point": -0.2, "spin–orbit": 0.0}}]}], "notes": ["In ωB97M-V the lowest dissociative ionisation here is e⁻ + Cr(C2H4)(CO)4 → Cr(C2H4)(CO)3⁺ + CO + 2 e⁻, at 7.39 eV. It's the lowest in the other methods too.", "In ωB97M-V the lowest dissociative attachment here is e⁻ + Cr(C2H4)(CO)4 → Cr(CO)4⁻ + C2H4, at -0.18 eV. It's the lowest in the other methods too."]}, "structures": [{"species": "Cr(C2H4)(CO)4", "spin": "singlet", "in_ωB97X-D3(BJ)": {"parts": [{"part": "Cr", "count": 1, "Hirshfeld_charge_e": 0.29}, {"part": "C2H4", "count": 1, "distances_Å": {"Cr–C": [2.194, 2.195]}, "Hirshfeld_charge_e": 0.01}, {"part": "CO", "count": 1, "distances_Å": {"Cr–C": 1.875}, "Hirshfeld_charge_e": -0.08}, {"part": "CO", "count": 1, "distances_Å": {"Cr–C": 1.837}, "Hirshfeld_charge_e": -0.11}, {"part": "CO", "count": 2, "distances_Å": {"Cr–C": 1.893}, "Hirshfeld_charge_e": -0.05}], "angles_degrees": {"C–Cr–C": [85, 87, 95, 168], "C–Cr–C2H4": [96, 106, 159]}, "zero_point_energy_eV": 2.419, "atoms_Å": "Cr 0.000 0.000 0.000; C -0.515 0.202 2.124; C -1.276 1.111 1.397; H 0.365 0.526 2.685; H -0.964 -0.740 2.458; H -2.321 0.882 1.162; H -1.011 2.172 1.372; C 0.276 -1.011 -1.555; O 0.440 -1.631 -2.504; C 1.487 1.055 -0.223; O 2.406 1.739 -0.320; C 1.149 -1.257 0.826; O 1.899 -1.986 1.292; C -0.901 1.213 -1.141; O -1.380 1.969 -1.854"}}, {"species": "Cr(C2H4)(CO)4⁺", "spin": "quartet", "⟨S²⟩_in_ωB97M-V": 3.82, "spins_relaxed": ["doublet", "quartet"], "electronic_energies_of_other_low_spins_over_this_one_eV": {"doublet": {"ωB97M-V": 0.08, "PBE0-D3(BJ)": 0.01, "r²SCAN-D4": -0.25, "B2GP-PLYP-D3(BJ)": -0.41}}, "starts_relaxed": {"by the learned potential": 63, "by DFT": 6}, "in_ωB97X-D3(BJ)": {"parts": [{"part": "Cr", "count": 1, "Hirshfeld_charge_e": 0.34, "Hirshfeld_spin": 2.69}, {"part": "C2H4", "count": 1, "distances_Å": {"Cr–C": [2.542, 2.543]}, "Hirshfeld_charge_e": 0.23, "Hirshfeld_spin": 0.1}, {"part": "CO", "count": 4, "distances_Å": {"Cr–C": 2.032}, "Hirshfeld_charge_e": 0.11, "Hirshfeld_spin": 0.04}], "angles_degrees": {"C–Cr–C": [89, 157, 168], "C–Cr–C2H4": [96, 101, 102]}, "zero_point_energy_eV": 2.318, "atoms_Å": "Cr 0.000 0.000 0.000; C -1.862 0.714 1.576; C -0.971 0.056 2.349; H -2.721 0.198 1.131; H -1.824 1.803 1.463; H -0.180 0.590 2.888; H -1.078 -1.015 2.558; C -0.853 -1.769 -0.524; O -1.332 -2.749 -0.806; C 1.098 1.700 0.184; O 1.698 2.647 0.293; C 1.541 -1.034 0.825; O 2.389 -1.607 1.297; C -1.078 0.905 -1.463; O -1.684 1.414 -2.266"}}, {"species": "Cr(C2H4)(CO)4⁻", "spin": "doublet", "⟨S²⟩_in_ωB97M-V": 0.76, "spins_relaxed": ["doublet", "quartet"], "starts_relaxed": {"by the learned potential": 27, "by DFT": 4}, "in_ωB97X-D3(BJ)": {"parts": [{"part": "Cr", "count": 1, "Hirshfeld_charge_e": 0.18, "Hirshfeld_spin": 0.38}, {"part": "C2H4", "count": 1, "distances_Å": {"Cr–C": [2.165, 2.201]}, "Hirshfeld_charge_e": -0.27, "Hirshfeld_spin": 0.2}, {"part": "CO", "count": 2, "distances_Å": {"Cr–C": 1.876}, "Hirshfeld_charge_e": -0.2, "Hirshfeld_spin": 0.11}, {"part": "CO", "count": 1, "distances_Å": {"Cr–C": 1.854}, "Hirshfeld_charge_e": -0.25, "Hirshfeld_spin": 0.22}, {"part": "CO", "count": 1, "distances_Å": {"Cr–C": 1.816}, "Hirshfeld_charge_e": -0.26, "Hirshfeld_spin": -0.02}], "angles_degrees": {"C–Cr–C": [90, 94, 96, 172], "C–Cr–C2H4": [89, 99, 166]}, "zero_point_energy_eV": 2.369, "atoms_Å": "Cr 0.000 0.000 0.000; C -1.764 1.060 0.781; C -1.224 0.203 1.774; H -2.683 0.779 0.256; H -1.599 2.141 0.842; H -0.665 0.637 2.611; H -1.745 -0.729 2.020; C -1.078 -1.455 -0.491; O -1.743 -2.348 -0.817; C 1.125 1.327 0.703; O 1.824 2.155 1.117; C 1.464 -0.826 -0.782; O 2.373 -1.323 -1.316; C -0.453 0.984 -1.458; O -0.754 1.623 -2.386"}}], "notes_on_the_results": {"doubts": ["ωB97M-V lies 0.84 eV outside the other functionals' range for e⁻ + Cr(C2H4)(CO)4 → Cr(C2H4)(CO)3⁺ + CO + 2 e⁻ (and over 0.3 eV for the adiabatic ionisation energy and 2 more thresholds), so the main value is unsure. In smaller compounds of transition metals where it did so, CCSD(T) usually lay towards the others.", "The double hybrid lies 1.12 eV outside the other functionals' range for e⁻ + Cr(C2H4)(CO)4 → Cr(C2H4)(CO)3⁻ + CO (and over 0.6 eV for the adiabatic ionisation energy and 1 more threshold). Either side may be wrong, as where one determinant describes a species badly.", "The methods disagree on the spin of Cr(C2H4)(CO)4⁺: the doublet is lower in r²SCAN-D4 and B2GP-PLYP-D3(BJ), by up to 0.41 eV. The relaxed Cr(C2H4)(CO)4⁺ is taken as the quartet in every method.", "In the reference determinant of B2GP-PLYP-D3(BJ), Cr(C2H4)(CO)4⁺ is a mixture of spins (⟨S²⟩ is 4.07, against 3.75 for a pure quartet), which makes B2GP-PLYP-D3(BJ) less sure.", "In the reference determinant of B2GP-PLYP-D3(BJ), Cr(C2H4)(CO)4⁻ is a mixture of spins (⟨S²⟩ is 1.09, against 0.75 for a pure doublet), which makes B2GP-PLYP-D3(BJ) less sure.", "The methods disagree on the spin of Cr(CO)4⁺: the quartet is lower in PBE0-D3(BJ) and r²SCAN-D4, by up to 0.15 eV. The relaxed Cr(CO)4⁺ is taken as the sextet in every method.", "In the reference determinant of B2GP-PLYP-D3(BJ), Cr(CO)4⁻ is a mixture of spins (⟨S²⟩ is 0.96, against 0.75 for a pure doublet), which makes B2GP-PLYP-D3(BJ) less sure.", "The methods disagree on the spin of Cr(C2H4)(CO)3⁺: the quartet is lower in PBE0-D3(BJ) and r²SCAN-D4, by up to 0.25 eV. The relaxed Cr(C2H4)(CO)3⁺ is taken as the sextet in every method.", "In the reference determinant of B2GP-PLYP-D3(BJ), Cr(C2H4)(CO)3⁻ is a mixture of spins (⟨S²⟩ is 1.53, against 0.75 for a pure doublet), which makes B2GP-PLYP-D3(BJ) less sure.", "In the reference determinant of B2GP-PLYP-D3(BJ), Cr(C2H4)(CO)4⁻ at the neutral's structure is a mixture of spins (⟨S²⟩ is 1.13, against 0.75 for a pure doublet), which makes B2GP-PLYP-D3(BJ) less sure.", "In r²SCAN-D4 and B2GP-PLYP-D3(BJ) the adiabatic ionisation energy is above the vertical one, by up to 0.33 eV in electronic energy, which a method's own lowest structures and states couldn't give. These are single points on ωB97X-D3(BJ)'s, so at least one of the two values is poor there."]}, "run_times": ["ωB97X-D3(BJ) relaxations of a neutral species, with its vibrations, and its single points in four functionals and with spin–orbit coupling, and its ions at that structure, its Hartree–Fock orbitals and its dipole in small fields, in PySCF, 3 runs (9 to 15 atoms): 1,621 to 2,190 s each on 8 vCPUs (AMD EPYC).", "search over the ions' shapes, conformers and spins, with the learned potential OrbMol-v2, 4 runs (6 to 15 atoms): 25 to 181 s each on 4 vCPUs (AMD EPYC, Intel Xeon).", "ωB97X-D3(BJ) relaxations of a cation, with its vibrations, and its single points in four functionals and with spin–orbit coupling, in PySCF, 3 runs (9 to 15 atoms): 1,890 to 3,059 s each on 8 vCPUs (AMD EPYC).", "ωB97X-D3(BJ) relaxations of an anion, with its vibrations, and its single points in four functionals and with spin–orbit coupling, in PySCF, 3 runs (9 to 15 atoms): 2,628 to 4,533 s each on 8 vCPUs (AMD EPYC).", "ωB97X-D3(BJ) relaxations of a neutral species, with its vibrations, and its single points in four functionals and with spin–orbit coupling, and its ions at that structure, its Hartree–Fock orbitals and its dipole in small fields, in PySCF, 2 runs (2 to 6 atoms): 21 to 58 s each on 4 vCPUs (AMD EPYC).", "ωB97X-D3(BJ) relaxations of a cation, with its vibrations, and its single points in four functionals and with spin–orbit coupling, in PySCF, 2 runs (2 to 6 atoms): 26 to 63 s each on 4 vCPUs (AMD EPYC).", "ωB97X-D3(BJ) relaxations of an anion, in PySCF, 2 runs (2 to 6 atoms): 14 to 246 s each on 4 vCPUs (AMD EPYC, Intel Xeon).", "search over shapes, conformers and spins, with the learned potential OrbMol-v2 (13 atoms): 89 s on 4 vCPUs (AMD EPYC)."]}